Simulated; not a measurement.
{"formula": "LuNi4B", "space_group": "P6/mmm", "property": "dilute substitutional solute", "of": {"solute": "Cu"}, "method": {"name": "r²SCAN supercell, relaxed in a fixed cell and corrected for its strain", "program": "dft", "known_error": "In pure non-magnetic metals, plain r²SCAN missed 22 measured heats of solution by 0.13 eV on average and up to 0.5, 32 changes of volume by 0.6 Å³ and up to 3.8, with transition metals' the worst, and 18 bindings with a vacancy by 0.07 eV and up to 0.2, and all three heats at saturation were 0.3 to 0.7 eV too high; no compound was checked."}, "notes": ["One atom of Cu took the place of one of Ni or Lu or B in a supercell of 96 atoms that repeats every 9.8 Å, and the atoms were relaxed in the fixed cell. Each of five unlike sites was calculated.", "An element's sites are numbered in the order in which the structure lists them."], "values": {"replaces": "Ni", "site": ["Ni", "2c", "1/3", "2/3", 0], "heat_of_solution_from_its_element_eV": -0.35, "chemical_potential_of_the_replaced_atom_for_that_heat_from_its_element_eV": -0.3, "heat_of_solution_at_saturation_eV": -0.33, "change_of_volume_Å3_per_solute_atom": 1.3}, "structure": {"cell": {"a": 4.883, "c": 6.868}, "sites": [["Lu", "1a", 0, 0, 0], ["Lu", "1b", 0, 0, 0.5], ["Ni", "2c", "1/3", "2/3", 0], ["Ni", "6i", 0.5, 0, 0.2906], ["B", "2d", "1/3", "2/3", 0.5]], "relaxed_in": "r²SCAN", "starting_structure": "a calculated one from the Materials Project"}, "ground_state": {"method": "r²SCAN", "program": "dft", "energy_above_hull_meV_per_atom": 0, "magnetic_order": "none"}, "notes_on_the_results": {"notes": ["Its heat of solution on Ni1 is −0.35 eV, counted from fcc Cu (space group Fm-3m), so dissolving it gives off heat. That is for the growth of the host that favours the solute most, with a chemical potential, counted from the element at 0 K, of −0.30 eV for Ni, in equilibrium with solid LuNi₂B₂ (structure by analogy) and solid Lu₃Ni₇B₂ from the Materials Project. The heat would be 0.35 eV on Ni2, 1.19 eV on Lu2, 1.23 eV on B and 1.68 eV on Lu1, in the growth that favours each. So those differences needn't be site preferences. The Cu prefers the site of Ni1 to that of B by 2.07 eV where the host is grown poorest in Ni, the site of Ni1 to that of Lu2 by 1.24 eV where it is poorest in Lu, and the site of Ni1 to that of B by 1.35 eV where it is poorest in B. At saturation the heat on Ni1 is −0.33 eV, with chemical potentials, counted from the elements at 0 K, of 0.00 eV for Cu and −0.29 eV for Ni, in equilibrium with elemental Cu, solid LuCu₅ from the Materials Project and solid LuNi₂B₂ (structure by analogy). That heat depends on how stable solid LuNi₂B₂ really is, for which only a predicted structure was used. With little or no cost even then, it may dissolve far beyond the dilute limit, or form a compound that isn't listed.", "With the Cu on Ni1, relaxing moves the nearest atoms: 9 Ni by 0.01 Å outwards on average; 3 Lu by 0.04 Å outwards. The Cu stays on the site, and as nearest neighbours has 9 Ni at 2.46 to 2.81 Å and 3 Lu at 2.86 Å. By the cell's stress and the host's bulk modulus, each atom of Cu would swell the crystal by 1.3 Å³, or 11% of a mean atom's volume. The Cu has next to no moment.", "On Ni2 the Cu would change the volume by +1.4 Å³, and has 2 B at 2.11 Å and 6 Ni at 2.41 to 2.44 Å. On Lu2 it would change the volume by −5.4 Å³, and has 12 Ni at 2.78 Å, 6 B at 2.85 Å and 2 Lu at 3.28 Å. On B it would change the volume by +8.8 Å³, and has 6 Ni at 2.24 Å and 3 B at 2.64 Å. On Lu1 it would change the volume by −4.5 Å³, ends 0.52 Å off the site, and has 12 Ni at 2.69 to 2.87 Å and 1 Lu at 2.89 Å.", "No site between the atoms was calculated. Each cell was relaxed again after the Cu had been pushed 0.3 Å off its place, so that no symmetry could hold it. That lowered the cell's energy by 0.06 eV for the lone Cu on Lu1, and the results above are for that form. A lower form may still have been missed. Zero-point motion and the entropy of vibrations are left out."]}, "run_times": {"this_property": ["Choice of a supercell: 2 s on 16 vCPUs (Intel Xeon).", "r²SCAN single point, 3 runs (12 atoms, 1,440 k-points): 38 to 42 s each on 4 vCPUs (Intel Xeon), summing to 2.0 min.", "r²SCAN single point, 11 runs (96 atoms): from 73 s (18 k-points, spin-polarised) to 10 min (180 k-points) on 16 vCPUs, summing to 49 min.", "r²SCAN single point (96 atoms, 180 k-points): 14 min on 32 vCPUs (Intel Xeon).", "r²SCAN relaxation in a fixed cell, 16 runs (96 atoms, 18 k-points): from 63 s (4 steps) to 8.2 min (5 steps) on 16 vCPUs, summing to 53 min.", "Together these used 35 vCPU-hours.", "Its runs, timed or not, include those on the perfect crystal, but not any shared ones behind its elements' energies and its competing phases."]}}